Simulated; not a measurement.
{"material": "ZnO with Li on 25% of the cation sites and In on 25% of the cation sites, stress-free", "series": ["ZnO with 12 Li on cation sites and 12 X on cation sites, in a cell of 48 formula units, stress-free: the element X changes", "ZnO with n Li on cation sites and n In on cation sites, in a cell of 48 formula units, stress-free: the number n changes"], "method": "Plane-wave PAW DFT in our DFT code, with static nuclei, in a neutral periodic cell of 48 formula units, Zn24Li12In12O48. Structures were searched with the learned potential PET-MAD, which also proposed the steps, and relaxed on r²SCAN+rVV10's forces at the k-point (¼, ¼, ¼). Values in r²SCAN, PBEsol and LDA are each relaxed again in that functional, on its own lattice, and HSE06's are single points on the r²SCAN+rVV10 structures. Energies, gaps and charges are taken on four k-points that include Γ, after a search for lower electronic states, which also tries spin in the main method, and in the others if the gap is narrow. A gap is between the last filled and the first empty level there, a defect's included. The smooth cutoff is centred at 570 eV, or 510 eV in HSE06. The cell's size and c/a are free, and it keeps its hexagonal or cubic shape. The cations are in one fixed quasi-random arrangement. Coordinations are Hoppe's effective ones, with their weighted bond lengths. The layered structure is the wurtzite's own cell, relaxed with each column's mean buckling held at zero, so it needn't be a minimum. Rock salt and zinc blende have a quasi-random arrangement of their own. Two cells' levels are lined up by the mean electrostatic potential at their O atoms. There is no vibrational, surface or interface energy.", "known_errors": ["The checks against measurements give mean differences, for r²SCAN+rVV10 unless another method is named. Our marks were set beforehand. A value's is in brackets, and changes between compositions or stresses have to be within 50% of their size, with 80% going the right way.", "The lattice constant a, against AlScN and GaScN films: 0.8% off on 13 values (mark 1%); the changes are 31% off; 9 of 9 go the right way. This met our marks.", "The ratio c/a, against AlScN, AlBN, GaScN and ZnMgO films: 0.9% off on 20 values (mark 1.5%); the changes are 33% off; 12 of 12 go the right way. This met our marks.", "The HSE06 gap, against AlScN, AlBN, AlYN and ZnMgO films: 12% off on 13 values (mark 10%); the changes are 39% off; 7 of 8 go the right way. This missed our marks.", "The dopant's share past which rock salt is lower than wurtzite, against where it first appears in films: 33% off on 4 values (mark 25%). This missed our marks. It's 49% against 35 to 40% in AlScN, 37% against 58% in ZnMgO, and 19% against 30% in AlCrN.", "Other dopants weren't checked, nor the effects of vacancies or strain.", "VASP's r²SCAN+rVV10 differs by 1% on 7 energies (of 339 meV per formula unit on average).", "In undoped crystals, on 33 energies (of 350 meV per formula unit on average), the differences from the RPA are 3% for r²SCAN+rVV10, 5% for r²SCAN, 9% for PBEsol, 6% for LDA and 4% for HSE06.", "A doped cell's stress-free phases are searched twice, the second time harder. So a lower form may remain.", "Another quasi-random arrangement of the dopants changed 36 energies between phases by 5% on average, and 27 meV per formula unit at most."], "energy_over_the_wurtzite_phase_meV_per_formula_unit": {"layered hexagonal (held flat)": {"r²SCAN+rVV10": 37.1, "r²SCAN": 43.9, "PBEsol": 45.4, "LDA": 44.8, "HSE06": 53.6, "methods_agree_on_the_sign": "yes"}, "rock salt": {"r²SCAN+rVV10": -73.9, "r²SCAN": -30.9, "PBEsol": -11.3, "LDA": -29.8, "HSE06": 18.4, "methods_agree_on_the_sign": "no"}, "zinc blende": {"r²SCAN+rVV10": 40.9, "r²SCAN": 39.0, "PBEsol": 32.7, "LDA": 35.9, "HSE06": 39.3, "methods_agree_on_the_sign": "yes"}}, "lowest_of_these": {"r²SCAN+rVV10": "rock salt", "r²SCAN": "rock salt", "PBEsol": "rock salt", "LDA": "rock salt", "HSE06": "wurtzite"}, "changes": {"from": "ZnO, stress-free", "the layered hexagonal (held flat) phase's energy over the wurtzite phase's, in meV per formula unit": {"r²SCAN+rVV10": -70.5, "r²SCAN": -74.9, "PBEsol": -76.3, "LDA": -79.6, "HSE06": -77.6, "methods_agree_on_the_sign": "yes"}, "the rock salt phase's energy over the wurtzite phase's, in meV per formula unit": {"r²SCAN+rVV10": -225.6, "r²SCAN": -236.8, "PBEsol": -235.5, "LDA": -246.5, "HSE06": -245.0, "methods_agree_on_the_sign": "yes"}, "the zinc blende phase's energy over the wurtzite phase's, in meV per formula unit": {"r²SCAN+rVV10": 23.5, "r²SCAN": 21.0, "PBEsol": 18.7, "LDA": 22.7, "HSE06": 16.4, "methods_agree_on_the_sign": "yes"}, "the wurtzite phase's gap, in eV": {"r²SCAN+rVV10": -0.3, "r²SCAN": -0.32, "PBEsol": -0.2, "LDA": -0.25, "HSE06": -0.56, "methods_agree_on_the_sign": "yes"}, "the wurtzite phase's last filled and first empty levels, in eV": {"HSE06": [0.08, -0.48]}}, "phases": {"wurtzite": {"search": "PET-MAD relaxed 67 starts, of which 67 kept this phase, and r²SCAN+rVV10 refined 4.", "r²SCAN+rVV10": {"a_A": 3.315, "c_A": 5.076, "c_over_a": 1.531, "mean_u": 0.3964, "least_and_most_buckling_of_a_column_A": [0.23, 0.74], "volume_per_cation_site_A3": 24.16, "by_element": {"Zn": {"coordination": 3.9, "bond_A": 1.964, "bader_charge_e": 1.27}, "Li": {"coordination": 3.6, "bond_A": 1.949, "bader_charge_e": 0.89}, "In": {"coordination": 4.2, "bond_A": 2.089, "bader_charge_e": 1.85}, "O": {"coordination": 3.9, "bond_A": 1.995, "bader_charge_e": -1.32}}}, "r²SCAN": {"a_A": 3.324, "c_A": 5.115}, "PBEsol": {"a_A": 3.315, "c_A": 5.137}, "LDA": {"a_A": 3.274, "c_A": 5.052}, "gap_eV": {"r²SCAN+rVV10": 0.91, "r²SCAN": 0.94, "PBEsol": 0.52, "LDA": 0.56, "HSE06": 2.01}}, "layered hexagonal (held flat)": {"r²SCAN+rVV10": {"a_A": 3.492, "c_A": 4.454, "c_over_a": 1.275, "mean_u": 0.5, "least_and_most_buckling_of_a_column_A": [0.0, 0.0], "volume_per_cation_site_A3": 23.52, "by_element": {"Zn": {"coordination": 4.2, "bond_A": 2.014, "bader_charge_e": 1.29}, "Li": {"coordination": 3.9, "bond_A": 2.029, "bader_charge_e": 0.9}, "In": {"coordination": 4.7, "bond_A": 2.114, "bader_charge_e": 1.86}, "O": {"coordination": 4.3, "bond_A": 2.05, "bader_charge_e": -1.34}}}, "r²SCAN": {"a_A": 3.503, "c_A": 4.474}, "PBEsol": {"a_A": 3.498, "c_A": 4.481}, "LDA": {"a_A": 3.454, "c_A": 4.421}, "gap_eV": {"r²SCAN+rVV10": 0.68, "r²SCAN": 0.74, "PBEsol": 0.31, "LDA": 0.33, "HSE06": 1.78}, "last_filled_and_first_empty_levels'_shifts_from_the_wurtzite_phase_eV": {"HSE06": [0.32, 0.09]}}, "rock salt": {"search": "PET-MAD relaxed 51 starts, of which 51 kept this phase, and r²SCAN+rVV10 refined 2.", "r²SCAN+rVV10": {"a_A": 4.333, "volume_per_cation_site_A3": 20.33, "by_element": {"Zn": {"coordination": 5.7, "bond_A": 2.13, "bader_charge_e": 1.32}, "In": {"coordination": 5.9, "bond_A": 2.162, "bader_charge_e": 1.92}, "Li": {"coordination": 5.3, "bond_A": 2.167, "bader_charge_e": 0.91}, "O": {"coordination": 5.8, "bond_A": 2.154, "bader_charge_e": -1.36}}}, "r²SCAN": {"a_A": 4.348}, "PBEsol": {"a_A": 4.347}, "LDA": {"a_A": 4.294}, "gap_eV": {"r²SCAN+rVV10": 1.85, "r²SCAN": 1.86, "PBEsol": 1.21, "LDA": 1.38, "HSE06": 2.97}, "last_filled_and_first_empty_levels'_shifts_from_the_wurtzite_phase_eV": {"HSE06": [-0.34, 0.62]}}, "zinc blende": {"search": "PET-MAD relaxed 51 starts, of which 51 kept this phase, and r²SCAN+rVV10 refined 2.", "r²SCAN+rVV10": {"a_A": 4.604, "volume_per_cation_site_A3": 24.4, "by_element": {"Zn": {"coordination": 3.9, "bond_A": 1.964, "bader_charge_e": 1.26}, "In": {"coordination": 3.9, "bond_A": 2.06, "bader_charge_e": 1.8}, "Li": {"coordination": 3.8, "bond_A": 1.961, "bader_charge_e": 0.89}, "O": {"coordination": 3.9, "bond_A": 1.995, "bader_charge_e": -1.3}}}, "r²SCAN": {"a_A": 4.623}, "PBEsol": {"a_A": 4.619}, "LDA": {"a_A": 4.555}, "gap_eV": {"r²SCAN+rVV10": 0.67, "r²SCAN": 0.7, "PBEsol": 0.29, "LDA": 0.33, "HSE06": 1.68}, "last_filled_and_first_empty_levels'_shifts_from_the_wurtzite_phase_eV": {"HSE06": [0.18, -0.16]}}}, "r²SCAN+rVV10_structure_of_the_wurtzite_phase": {"cell_A": [[9.946, 0.0, 0.0], [0.0, 11.484, 0.0], [0.0, 0.0, 10.153]], "fractional_positions": {"Zn": "0.0024 0.0045 0.0115; 0.1688 0.2385 0.0078; 0.0043 0.0100 0.4783; 0.1639 0.2437 0.4902; 0.0137 0.1619 0.7452; 0.1818 0.4066 0.7457; 0.0057 0.6749 0.2660; 0.0033 0.4985 0.5204; 0.9869 0.6541 0.7493; 0.3132 0.1612 0.2521; 0.4997 0.4039 0.2490; 0.4935 0.2424 0.5233; 0.4910 0.9302 0.2358; 0.4790 0.9395 0.7599; 0.8393 0.2355 0.9935; 0.6702 0.0019 0.4945; 0.8374 0.2439 0.5084; 0.6672 0.1616 0.7524; 0.8306 0.3999 0.7547; 0.6631 0.4917 0.9957; 0.8457 0.9209 0.2492; 0.6636 0.4958 0.5204; 0.8329 0.7514 0.4970; 0.6837 0.6490 0.7680", "Li": "0.0104 0.1643 0.2484; 0.1691 0.4066 0.2556; 0.1615 0.9311 0.2412; 0.1795 0.9403 0.7512; 0.3250 0.0081 0.0060; 0.3308 0.9997 0.4717; 0.3237 0.1894 0.7448; 0.4983 0.4200 0.7529; 0.3360 0.4891 0.9973; 0.3290 0.6399 0.7670; 0.6734 0.9927 0.9999; 0.8362 0.7558 0.0150", "In": "0.0124 0.4935 0.9927; 0.1545 0.7665 0.9654; 0.1710 0.7814 0.5418; 0.4882 0.2454 0.9655; 0.5029 0.7556 0.9636; 0.3195 0.6725 0.2232; 0.3312 0.4942 0.4804; 0.4879 0.7768 0.5447; 0.6627 0.1564 0.2401; 0.8497 0.4104 0.2588; 0.6650 0.6697 0.2510; 0.8415 0.9192 0.7536", "O": "0.9963 0.0071 0.1989; 0.1644 0.2543 0.1952; 0.9936 0.1734 0.4377; 0.1497 0.4139 0.4450; 0.0090 0.9995 0.6789; 0.1634 0.2498 0.6834; 0.0023 0.1662 0.9377; 0.1808 0.4074 0.9418; 0.0092 0.5098 0.1997; 0.1486 0.7597 0.1812; 0.0056 0.6673 0.4636; 0.1579 0.9212 0.4269; 0.9975 0.4876 0.7155; 0.1596 0.7311 0.7363; 0.9830 0.6647 0.9460; 0.1657 0.9371 0.9337; 0.3305 0.0038 0.1937; 0.4935 0.2472 0.1821; 0.3369 0.1717 0.4460; 0.5148 0.4062 0.4470; 0.3418 0.9063 0.6374; 0.5033 0.2455 0.7159; 0.3182 0.1585 0.9256; 0.4981 0.4228 0.9503; 0.3387 0.4978 0.2484; 0.4997 0.7574 0.1831; 0.3309 0.6815 0.4459; 0.5197 0.9166 0.4260; 0.3347 0.4954 0.6833; 0.5104 0.7283 0.7424; 0.3257 0.6585 0.9851; 0.4975 0.9312 0.9441; 0.6715 0.9861 0.1907; 0.8354 0.2457 0.1904; 0.6660 0.1699 0.4473; 0.8335 0.4191 0.4611; 0.6588 0.9960 0.6911; 0.8347 0.2383 0.7007; 0.6718 0.1594 0.9515; 0.8318 0.4078 0.9568; 0.6685 0.4931 0.2018; 0.8401 0.7507 0.2126; 0.6555 0.6662 0.4597; 0.8343 0.9154 0.4516; 0.6751 0.4914 0.7087; 0.8298 0.7435 0.6923; 0.6795 0.6596 0.9682; 0.8405 0.9136 0.9522"}}, "run_times": ["one phase's search with PET-MAD, and its r²SCAN+rVV10 relaxations in our DFT code, 6 runs (96 atoms): 102 to 325 s each on 8 vCPUs (AMD EPYC, AMD EPYC 9755, Intel Xeon).", "one route's r²SCAN+rVV10 relaxations and elastic bands in our DFT code, with starts and steps from PET-MAD (96 atoms): 715 s on 8 vCPUs (AMD EPYC 9755).", "r²SCAN+rVV10 single points in our DFT code, with a search for lower electronic states and Bader charges (96 atoms): 1,015 s on 8 vCPUs (AMD EPYC 9755).", "the phases, bands and saddle relaxed again in r²SCAN, in our DFT code, with steps from PET-MAD (96 atoms): 487 s on 8 vCPUs (AMD EPYC 9755).", "r²SCAN single points in our DFT code, with a search for lower electronic states (96 atoms): 372 s on 8 vCPUs (AMD EPYC 9755).", "the phases, bands and saddle relaxed again in PBEsol, in our DFT code, with steps from PET-MAD (96 atoms): 550 s on 8 vCPUs (AMD EPYC 9755).", "PBEsol single points in our DFT code, with a search for lower electronic states (96 atoms): 603 s on 8 vCPUs (AMD EPYC 9755).", "the phases, bands and saddle relaxed again in LDA, in our DFT code, with steps from PET-MAD (96 atoms): 509 s on 8 vCPUs (AMD EPYC 9755).", "LDA single points in our DFT code, with a search for lower electronic states (96 atoms): 512 s on 8 vCPUs (AMD EPYC 9755).", "HSE06 single points in our DFT code, with a search for lower electronic states (96 atoms): 117 s on one H100."]}